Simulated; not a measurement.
{"material": "ZrO2 with Sc on 3.12% of the cation sites and Nb on 3.12% of the cation sites, stress-free", "series": ["Fluorite oxides with 1 Sc on cation sites and 1 Nb on cation sites, in a cell of 32 formula units, stress-free: the host changes", "ZrO2 with 1 X on cation sites and 1 Nb on cation sites, in a cell of 32 formula units, stress-free: the element X changes", "ZrO2 with 1 Sc on cation sites and 1 X on cation sites, in a cell of 32 formula units, stress-free: the element X changes", "ZrO2 with n Sc on cation sites and n Nb on cation sites, in a cell of 32 formula units, stress-free: the number n changes"], "method": "Plane-wave PAW DFT in our DFT code, with static nuclei, in a neutral periodic cell of 32 formula units, Zr30ScNbO64. Structures were searched with the learned potential PET-MAD, which also proposed the steps, and relaxed on r²SCAN+rVV10's forces at the k-point (¼, ¼, ¼). Values in r²SCAN, PBEsol and LDA are each relaxed again in that functional, on its own lattice, and HSE06's are single points on the r²SCAN+rVV10 structures. Energies, gaps and charges are taken on four k-points that include Γ, after a search for lower electronic states, which also tries spin in the main method, and in the others if the gap is narrow. A gap is between the last filled and the first empty level there, a defect's included. The smooth cutoff is centred at 570 eV, or 510 eV in HSE06. The cell's edges are free and its angles held. The polar phase's long axis is a, its polar and spacer layers alternate along b, and its polar axis is c. Space groups are those of the pure oxides. The starting state was tested for a plateau by relaxing its atoms further, towards 0.001 eV/Å, and then its cell if they moved, and any fall of over 0.5 meV per formula unit was kept. The reversed states and any minimum on a route weren't tested so. The cations are in one fixed quasi-random arrangement. Coordinations are Hoppe's effective ones, with their weighted bond lengths. The dopants' and vacancies' sites aren't searched again in the reversed state, so it can differ in energy. Uniform reversal is a climbing elastic band on which the rows of anions along c are held in step, as is the ions' net shift along a and b. The atoms are otherwise free. A barrier is its top over the starting state. That top wasn't tested for a second unstable direction, so a lower way may lie beside it. The polarisation is half the charge that a reversal moves along c, by Berry phases. Those phases, and the images' and the reversed state's energies, are at (¼, ¼, ¼). The steepest slope is the field along c at which the band's own path would run downhill throughout. Nothing is relaxed in a field, so it only estimates the intrinsic coercive field. Real films switch by nuclei and moving walls, at lower fields. The free path holds no atoms, and its barrier depends on the cell's size. It was searched with PET-MAD, on which its way between the saddles rests. The other methods have only the saddle that is highest in the main one.", "known_errors": ["The checks against measurements give mean differences, for r²SCAN+rVV10 unless another method is named. Our marks were set beforehand. A value's is in brackets, and changes between compositions or stresses have to be within 50% of their size, with 80% going the right way.", "The polarisation by the tetragonal route, against spontaneous ones inferred from Y-doped HfO2 films: 12% off on 3 values (mark 20%). This met our marks.", "That polarisation, against √3 times the remanent one of (111) HfO2 films with Ce, Y or Zr: 2.1 times as large on 5 values (mark 20%); the changes are 46% off; 2 of 2 go the right way. This missed our marks. A remanent value counts only the part of a film that is polar and switches.", "The steepest slope of a uniform reversal's energy against its polarisation, on the route where it's least, against the coercive fields along c of (111) HfO2 films with Ce, Y or Zr: 7.7 times as large on 5 values (mark 50%). This missed our marks. Films switch by nuclei and moving walls.", "Barriers have no measured values. Other dopants weren't checked, nor the effects of vacancies or strain.", "VASP's r²SCAN+rVV10 differs by 4% on 22 barriers (of 74 meV per formula unit on average).", "In undoped crystals, on 24 barriers (of 106 meV per formula unit on average), the differences from the RPA are 5% for r²SCAN+rVV10, 7% for r²SCAN, 5% for PBEsol, 9% for LDA and 12% for HSE06.", "The free path is searched twice, the second time harder, and the lower sound one is kept. ", "Our DFT code warns that the Berry phases' mesh is coarse, but 2×2×4 k-points changed 15 polarisations by 0.3% at most.", "Another quasi-random arrangement of the dopants changed 48 uniform barriers by 11% on average, and 37 meV per formula unit at most."], "starting_state": {"r²SCAN+rVV10": {"a_b_c_A": [5.265, 5.053, 5.077], "volume_per_cation_site_A3": 33.77, "by_element": {"Sc": {"coordination": 6.7, "bond_A": 2.163, "bader_charge_e": 2.14}, "Zr": {"coordination": 6.7, "bond_A": 2.145, "bader_charge_e": 2.69}, "Nb": {"coordination": 6.4, "bond_A": 2.042, "bader_charge_e": 2.88}, "O": {"coordination": 3.4, "bond_A": 2.14, "bader_charge_e": -1.34}}, "mean_anion_shifts_from_fluorite_A": {"tetragonal_along_a": 0.358, "polar_along_c": 0.287, "antipolar_along_c": 0.281}}, "gap_eV": {"r²SCAN+rVV10": 3.56, "HSE06": 4.65}}, "uniform_reversal": {"by the tetragonal structure": {"motion": "The threefold oxygens go back through their fluorite sites, and the same layers end polar.", "barrier_meV_per_formula_unit": {"r²SCAN+rVV10": 40.7, "r²SCAN": 38.8, "PBEsol": 40.5, "LDA": 39.1, "HSE06": 38.8}, "polarisation_uC_per_cm2": {"r²SCAN+rVV10": 53.7, "r²SCAN": 51.6, "PBEsol": 54.5, "LDA": 56.6}, "steepest_slope_as_a_field_there_and_back_MV_per_cm": {"r²SCAN+rVV10": [10.5, 10.7], "r²SCAN": [9.9, 10.0], "PBEsol": [10.4, 10.6], "LDA": [10.8, 11.1]}, "reversed_state's_energy_meV_per_formula_unit": {"r²SCAN+rVV10": -0.3, "r²SCAN": -0.3, "PBEsol": -0.2, "LDA": 0.0}, "r²SCAN+rVV10": {"tetragonal_minimum": "yes", "anions'_mean_travel_against_the_cations_A": 0.574, "effective_charge_of_an_anion_over_that_travel_e": -1.97, "images": {"charge_switched_uC_per_cm2": [0.0, 7.6, 14.7, 21.9, 29.3, 40.3, 53.7, 67.1, 78.0, 85.3, 92.7, 99.8, 107.4], "energy_meV_per_formula_unit": [0.0, 6.8, 21.6, 35.2, 40.0, 33.2, 25.7, 33.5, 40.8, 36.0, 21.8, 6.7, -0.3], "largest_force_left_eV_per_A": 0.05}}, "top": {"r²SCAN+rVV10": {"a_b_c_A": [5.24, 5.083, 5.089], "volume_per_cation_site_A3": 33.89, "by_element": {"Sc": {"coordination": 6.2, "bond_A": 2.151, "bader_charge_e": 2.14}, "Zr": {"coordination": 6.3, "bond_A": 2.136, "bader_charge_e": 2.69}, "Nb": {"coordination": 4.9, "bond_A": 1.965, "bader_charge_e": 2.86}, "O": {"coordination": 3.1, "bond_A": 2.129, "bader_charge_e": -1.34}}, "mean_anion_shifts_from_fluorite_A": {"tetragonal_along_a": 0.309, "polar_along_c": -0.122, "antipolar_along_c": -0.09}}, "gap_eV": {"r²SCAN+rVV10": 3.76, "HSE06": 4.87}}}, "with the layers changing roles": {"motion": "The spacer layers turn polar as the polar ones turn into spacers. Halfway is the Pbcn structure, or the tetragonal one where the antipolar shift vanishes.", "barrier_meV_per_formula_unit": {"r²SCAN+rVV10": 100.2, "r²SCAN": 71.2, "PBEsol": 100.1, "HSE06": 52.3}, "HSE06_along_the_band": {"about": "The r²SCAN+rVV10 top is image 5, where the start is 0. HSE06 was run on each inner image whose r²SCAN+rVV10 energy over the start is positive and exceeds 80% of HSE06's at that top, and its highest counts as its top. Its own path wasn't relaxed.", "energy_by_image_meV_per_formula_unit": {"2": 29.3, "3": 49.5, "4": 52.3, "5": 44.1, "6": 39.4, "7": 40.8, "8": 50.8, "9": 48.6, "10": 28.5}}, "another_way": "In r²SCAN+rVV10 this band keeps an antipolar shift halfway, as the Pbcn structure does. A second band to the same state, begun by the tetragonal structure, has a barrier of 40.8 meV per formula unit. So this route's other values aren't for the lowest way to that state.", "polarisation_uC_per_cm2": {"r²SCAN+rVV10": 53.6, "r²SCAN": 51.6, "PBEsol": 54.5, "LDA": 56.6}, "steepest_slope_as_a_field_there_and_back_MV_per_cm": {"r²SCAN+rVV10": [15.2, 15.6], "r²SCAN": [12.4, 12.3], "PBEsol": [14.9, 15.6]}, "reversed_state's_energy_meV_per_formula_unit": {"r²SCAN+rVV10": -0.3, "r²SCAN": -0.3, "PBEsol": -0.2, "LDA": -0.2}, "no_field": "In LDA the band takes another way, or is too irregular for one.", "antipolar_shift_near_halfway_A": {"r²SCAN+rVV10": 0.33, "r²SCAN": 0.36, "PBEsol": 0.34, "LDA": 0.0}, "r²SCAN+rVV10": {"anions'_mean_travel_against_the_cations_A": 0.573, "effective_charge_of_an_anion_over_that_travel_e": -1.97, "images": {"charge_switched_uC_per_cm2": [0.0, 11.0, 23.6, 34.9, 44.3, 52.3, 52.9, 54.3, 63.3, 73.0, 84.2, 96.5, 107.3], "energy_meV_per_formula_unit": [0.0, 12.4, 46.5, 80.4, 97.4, 100.4, 100.3, 100.3, 98.0, 80.6, 46.2, 12.0, -0.3], "largest_force_left_eV_per_A": 0.03}}, "top": {"r²SCAN+rVV10": {"a_b_c_A": [5.59, 5.025, 5.166], "volume_per_cation_site_A3": 36.28, "by_element": {"Sc": {"coordination": 5.8, "bond_A": 2.11, "bader_charge_e": 2.14}, "Zr": {"coordination": 5.7, "bond_A": 2.094, "bader_charge_e": 2.7}, "Nb": {"coordination": 5.5, "bond_A": 1.979, "bader_charge_e": 2.9}, "O": {"coordination": 2.8, "bond_A": 2.09, "bader_charge_e": -1.34}}, "mean_anion_shifts_from_fluorite_A": {"tetragonal_along_a": 0.511, "polar_along_c": 0.009, "antipolar_along_c": 0.32}}, "gap_eV": {"r²SCAN+rVV10": 4.08, "HSE06": 5.19}}}, "across the cation planes": {"motion": "The threefold oxygens go on through a plane of cations, by the Pbcm structure. That moves charge the opposite way to the other two routes.", "barrier_meV_per_formula_unit": {"r²SCAN+rVV10": 127.8, "r²SCAN": 140.6, "PBEsol": 133.1, "LDA": 129.4, "HSE06": 161.6}, "polarisation_uC_per_cm2": {"r²SCAN+rVV10": 66.8, "r²SCAN": 68.2, "PBEsol": 66.5, "LDA": 66.3}, "steepest_slope_as_a_field_there_and_back_MV_per_cm": {"r²SCAN+rVV10": [13.6, 13.6], "r²SCAN": [14.5, 14.5], "PBEsol": [14.3, 14.3], "LDA": [14.3, 14.3]}, "reversed_state's_energy_meV_per_formula_unit": {"r²SCAN+rVV10": -0.2, "r²SCAN": -0.3, "PBEsol": -0.2, "LDA": -0.1}, "r²SCAN+rVV10": {"anions'_mean_travel_against_the_cations_A": 0.696, "effective_charge_of_an_anion_over_that_travel_e": -2.02, "images": {"charge_switched_uC_per_cm2": [0.0, 8.9, 19.7, 33.7, 49.7, 66.7, 83.8, 99.9, 113.9, 124.8, 133.6], "energy_meV_per_formula_unit": [0.0, 8.1, 33.4, 73.3, 111.8, 127.7, 111.6, 73.0, 33.1, 7.8, -0.2], "largest_force_left_eV_per_A": 0.05}}, "top": {"r²SCAN+rVV10": {"a_b_c_A": [5.291, 5.001, 4.977], "volume_per_cation_site_A3": 32.92, "by_element": {"Sc": {"coordination": 5.9, "bond_A": 2.124, "bader_charge_e": 2.12}, "Zr": {"coordination": 6.1, "bond_A": 2.127, "bader_charge_e": 2.68}, "Nb": {"coordination": 5.7, "bond_A": 2.002, "bader_charge_e": 2.86}, "O": {"coordination": 3.0, "bond_A": 2.108, "bader_charge_e": -1.33}}, "mean_anion_shifts_from_fluorite_A": {"tetragonal_along_a": 0.37, "polar_along_c": 0.621, "antipolar_along_c": 0.621}}, "gap_eV": {"r²SCAN+rVV10": 3.77, "HSE06": 4.8}}}}, "easiest_uniform_route": {"r²SCAN+rVV10": "by the tetragonal structure or with the layers changing roles (within 2 meV)", "note": "r²SCAN+rVV10 counts the second band with the layers changing roles. The other methods have only the first bands."}, "lowest_free_path_found": {"search": "PET-MAD relaxed 14 paths, towards 3 reversed states. The one that was kept, by its r²SCAN+rVV10 top, began as the route with the layers changing roles, taken as a moving front. It has 2 high summits in PET-MAD, of which r²SCAN+rVV10 refined 2. No path began from the second, lower band with the layers changing roles, which might have led to a lower one.", "barrier_meV_per_formula_unit": {"r²SCAN+rVV10": 37.4, "r²SCAN": 36.4, "PBEsol": 36.7, "LDA": 32.7, "HSE06": 36.0}, "r²SCAN+rVV10": {"barrier_eV_per_cell": 1.2, "barrier_over_the_lowest_uniform_one": 0.92, "rows_of_oxygen_at_the_top": {"under a fifth of the way": 1, "on their way": 7, "over four fifths of the way": 8}}, "top": {"r²SCAN+rVV10": {"a_b_c_A": [5.236, 5.082, 5.088], "volume_per_cation_site_A3": 33.84, "by_element": {"Sc": {"coordination": 6.2, "bond_A": 2.151, "bader_charge_e": 2.14}, "Zr": {"coordination": 6.4, "bond_A": 2.139, "bader_charge_e": 2.69}, "Nb": {"coordination": 5.4, "bond_A": 1.992, "bader_charge_e": 2.87}, "O": {"coordination": 3.2, "bond_A": 2.133, "bader_charge_e": -1.34}}, "mean_anion_shifts_from_fluorite_A": {"tetragonal_along_a": 0.308, "polar_along_c": -0.124, "antipolar_along_c": 0.092}}, "gap_eV": {"r²SCAN+rVV10": 3.82, "HSE06": 4.92}}}, "changes": {"from": "ZrO2, stress-free", "the barrier to uniform reversal by the tetragonal structure, in meV per formula unit": {"r²SCAN+rVV10": -1.5, "r²SCAN": -2.0, "PBEsol": -1.0, "LDA": 0.1, "HSE06": -2.3, "methods_agree_on_the_sign": "too close to tell"}, "the barrier to uniform reversal with the layers changing roles, in meV per formula unit": {"r²SCAN+rVV10": -8.9, "r²SCAN": -8.0, "PBEsol": -7.9, "HSE06": -7.2, "methods_agree_on_the_sign": "yes among these, but there is no value in LDA", "note": "The other case's record lists a doubt on this."}, "the barrier to uniform reversal across the cation planes, in meV per formula unit": {"r²SCAN+rVV10": -1.3, "r²SCAN": -1.8, "PBEsol": -1.7, "LDA": -1.3, "HSE06": -2.2, "methods_agree_on_the_sign": "too close to tell"}, "the barrier on the lowest free path found, in meV per formula unit": {"r²SCAN+rVV10": -4.8, "r²SCAN": -4.4, "PBEsol": -4.9, "LDA": -5.6, "HSE06": -4.9, "methods_agree_on_the_sign": "yes", "note": "The two paths lead to different reversed states, by different routes, which the methods can rank differently. The two paths differ in kind, as only one has its rows in step at its top."}, "the polarisation that reverses by the tetragonal structure, in μC/cm²": {"r²SCAN+rVV10": 0.0, "r²SCAN": -0.1, "PBEsol": 0.0, "LDA": 0.2, "methods_agree_on_the_sign": "too close to tell"}, "the polarisation that reverses across the cation planes, in μC/cm²": {"r²SCAN+rVV10": 0.3, "r²SCAN": 0.4, "PBEsol": 0.3, "LDA": 0.2, "methods_agree_on_the_sign": "too close to tell"}}, "r²SCAN+rVV10_structure_at_the_top_by_the_tetragonal_structure": {"cell_A": [[10.48, 0.0, 0.0], [0.0, 10.165, 0.0], [0.0, 0.0, 10.178]], "fractional_positions": {"Sc": "0.9937 0.0002 0.0275", "Zr": "0.9944 0.0030 0.5248; 0.0001 0.2434 0.2708; 0.0084 0.2424 0.7789; 0.9928 0.4979 0.0246; 0.9916 0.5055 0.5279; 0.0050 0.7515 0.2735; 0.0071 0.7470 0.7817; 0.2558 0.0040 0.2761; 0.2561 0.0028 0.7799; 0.2409 0.2449 0.0277; 0.2436 0.2461 0.5298; 0.2559 0.5027 0.7781; 0.2463 0.7476 0.0281; 0.2396 0.7491 0.5281; 0.4934 0.0059 0.0273; 0.4924 0.0025 0.5271; 0.5075 0.2475 0.2787; 0.5054 0.2479 0.7783; 0.4968 0.5048 0.0254; 0.4956 0.5029 0.5280; 0.5091 0.7509 0.2735; 0.5056 0.7474 0.7758; 0.7569 0.0014 0.2733; 0.7585 0.0031 0.7772; 0.7438 0.2445 0.0256; 0.7439 0.2450 0.5276; 0.7576 0.5033 0.2766; 0.7562 0.5026 0.7759; 0.7482 0.7499 0.0241; 0.7431 0.7485 0.5269", "Nb": "0.2580 0.5037 0.2798", "O": "0.1459 0.1163 0.1524; 0.1023 0.1283 0.4024; 0.1471 0.1155 0.6499; 0.1069 0.1157 0.9011; 0.0847 0.3544 0.1249; 0.1699 0.3739 0.3754; 0.0879 0.3590 0.6262; 0.1601 0.3616 0.8800; 0.1567 0.6083 0.1568; 0.1017 0.6228 0.4011; 0.1459 0.6160 0.6518; 0.1051 0.6172 0.9059; 0.0948 0.8547 0.1277; 0.1579 0.8700 0.3841; 0.0858 0.8588 0.6292; 0.1656 0.8557 0.8760; 0.3952 0.1387 0.1463; 0.3528 0.1337 0.3974; 0.3954 0.1354 0.6469; 0.3549 0.1323 0.8985; 0.3306 0.3953 0.1409; 0.4127 0.3910 0.3815; 0.3400 0.3879 0.6352; 0.4083 0.3842 0.8899; 0.4007 0.6362 0.1447; 0.3460 0.6290 0.3908; 0.3955 0.6362 0.6419; 0.3552 0.6324 0.8949; 0.3432 0.8900 0.1332; 0.4095 0.8839 0.3838; 0.3367 0.8900 0.6315; 0.4121 0.8877 0.8833; 0.6442 0.1187 0.1493; 0.6023 0.1171 0.3995; 0.6457 0.1173 0.6499; 0.6042 0.1178 0.8991; 0.5857 0.3631 0.1315; 0.6631 0.3614 0.3811; 0.5884 0.3620 0.6320; 0.6596 0.3630 0.8816; 0.6514 0.6199 0.1473; 0.5997 0.6179 0.3970; 0.6457 0.6173 0.6479; 0.6039 0.6175 0.8970; 0.5937 0.8662 0.1306; 0.6608 0.8621 0.3801; 0.5869 0.8612 0.6294; 0.6614 0.8612 0.8789; 0.8921 0.1296 0.1473; 0.8517 0.1321 0.3968; 0.8975 0.1349 0.6459; 0.8543 0.1353 0.8948; 0.8370 0.3851 0.1314; 0.9165 0.3898 0.3785; 0.8363 0.3915 0.6273; 0.9105 0.3872 0.8782; 0.9027 0.6269 0.1506; 0.8509 0.6325 0.4004; 0.8956 0.6353 0.6507; 0.8546 0.6300 0.9001; 0.8449 0.8798 0.1376; 0.9104 0.8884 0.3815; 0.8368 0.8922 0.6278; 0.9095 0.8858 0.8824"}}, "notes_on_the_results": {"doubts": ["In LDA the band with the layers changing roles settled on another way than in r²SCAN+rVV10, so its top (38.3 meV per formula unit) isn't counted as this route's barrier."]}, "run_times": ["tighter r²SCAN+rVV10 relaxations of the phases in our DFT code, 13 runs (96 atoms): 39 to 261 s each on 8 vCPUs (AMD EPYC, Intel Xeon).", "one route's r²SCAN+rVV10 relaxations and elastic bands in our DFT code, with starts and steps from PET-MAD, 4 runs (96 atoms): 460 to 1,253 s each on 8 vCPUs (AMD EPYC).", "a search for paths with PET-MAD, and its r²SCAN+rVV10 saddles in our DFT code, 2 runs (96 atoms): 922 to 1,921 s each on 16 vCPUs (AMD EPYC).", "r²SCAN+rVV10 single points in our DFT code, with a search for lower electronic states and Bader charges (96 atoms): 859 s on 16 vCPUs (AMD EPYC).", "the phases, bands and saddle relaxed again in r²SCAN, in our DFT code, with steps from PET-MAD (96 atoms): 1,665 s on 8 vCPUs (AMD EPYC).", "tighter r²SCAN relaxations of the phases in our DFT code (96 atoms): 1,302 s on 8 vCPUs (Intel Xeon).", "r²SCAN single points in our DFT code, with a search for lower electronic states (96 atoms): 314 s on 16 vCPUs (AMD EPYC).", "the phases, bands and saddle relaxed again in PBEsol, in our DFT code, with steps from PET-MAD (96 atoms): 1,194 s on 8 vCPUs (AMD EPYC).", "tighter PBEsol relaxations of the phases in our DFT code (96 atoms): 152 s on 8 vCPUs (Intel Xeon).", "PBEsol single points in our DFT code, with a search for lower electronic states (96 atoms): 108 s on 16 vCPUs (AMD EPYC).", "the phases, bands and saddle relaxed again in LDA, in our DFT code, with steps from PET-MAD (96 atoms): 3,044 s on 8 vCPUs (AMD EPYC).", "tighter LDA relaxations of the phases in our DFT code (96 atoms): 130 s on 8 vCPUs (Intel Xeon).", "LDA single points in our DFT code, with a search for lower electronic states (96 atoms): 137 s on 16 vCPUs (Intel Xeon).", "HSE06 single points in our DFT code, with a search for lower electronic states (96 atoms): 71 s on one H200.", "r²SCAN+rVV10 single points in our DFT code, with a search for lower electronic states and Berry phases (96 atoms): 1,146 s on 16 vCPUs (AMD EPYC).", "r²SCAN single points in our DFT code, with a search for lower electronic states and Berry phases (96 atoms): 955 s on 16 vCPUs (AMD EPYC).", "PBEsol single points in our DFT code, with a search for lower electronic states and Berry phases (96 atoms): 324 s on 16 vCPUs (AMD EPYC).", "LDA single points in our DFT code, with a search for lower electronic states and Berry phases (96 atoms): 249 s on 16 vCPUs (AMD EPYC).", "r²SCAN+rVV10 single points in our DFT code, with a search for lower electronic states, 3 runs (96 atoms): 73 to 154 s each on 16 vCPUs (AMD EPYC).", "HSE06 single points in our DFT code, with a search for lower electronic states (96 atoms): 63 s on one H100."]}